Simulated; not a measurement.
{"formula": "Pb2B2O5", "space_group": "P1", "property": "point defect", "of": {"defect": "Bi on Pb's site", "site": ["Pb", "1a", 0.7514, 0.4872, 0.1711]}, "method": {"name": "HSE06 supercell at one k-point, with the atoms held where r²SCAN left them after a search in PBEsol, and corrected for its size", "program": "VASP 6.6.1, with our DFT code for the band gap and the permittivities, and pydefect 0.10.1 for the correction"}, "notes": ["Spin–orbit coupling is left out, and could move a level in the 6p shell of Bi by half an eV or more, though hardly one in its 6s shell.", "No charge more positive than +1 was calculated, so this Bi was never pentavalent, and a level may be missing low in the gap. Only the nearest neighbours are listed, so longer bonds may be left out.", "In such a compound of Pb, HSE06's gap may be too wide as well as too narrow, and the levels' depths err with it.", "The remaining notes are on the crystal's structure and ground state.", "The gap in r²SCAN is typically 20 to 30% too narrow, by our tests.", "With spin–orbit coupling a gap in r²SCAN is usually too narrow, so it needn't be nearer the real one than the gap without."], "values": {"host_band_gap_eV": 3.76, "stable_charges": [1, -1], "further_charges_may_be_stable": true, "transition_levels": [{"charges": "+1/-1", "above_valence_band_eV": 2.93, "below_conduction_band_eV": 0.83}]}, "structure": {"cell": {"a": 6.999, "b": 7.243, "c": 7.843, "alpha": 76.39, "beta": 76.63, "gamma": 73.66}, "sites": [["Pb", "1a", 0, 0, 0], ["Pb", "1a", 0.0168, 0.0841, 0.4871], ["Pb", "1a", 0.1926, 0.5564, 0.328], ["Pb", "1a", 0.566, 0.9541, 0.8559], ["Pb", "1a", 0.6642, 0.4707, 0.6621], ["Pb", "1a", 0.7514, 0.4872, 0.1711], ["B", "1a", 0.0431, 0.6396, 0.7983], ["B", "1a", 0.1895, 0.3099, 0.6991], ["B", "1a", 0.2023, 0.3453, 0.0069], ["B", "1a", 0.4906, 0.8596, 0.3942], ["B", "1a", 0.5234, 0.1634, 0.1583], ["B", "1a", 0.53, 0.1572, 0.4825], ["O", "1a", 0.0334, 0.2586, 0.0983], ["O", "1a", 0.0455, 0.1889, 0.7305], ["O", "1a", 0.0782, 0.5215, 0.6735], ["O", "1a", 0.117, 0.562, 0.9557], ["O", "1a", 0.305, 0.266, 0.8427], ["O", "1a", 0.3255, 0.2877, 0.5236], ["O", "1a", 0.3445, 0.3235, 0.1262], ["O", "1a", 0.4699, 0.9702, 0.2272], ["O", "1a", 0.4866, 0.6675, 0.4335], ["O", "1a", 0.5153, 0.9504, 0.5223], ["O", "1a", 0.614, 0.2102, 0.2933], ["O", "1a", 0.6627, 0.1712, 0.5965], ["O", "1a", 0.6709, 0.1463, 0.9938], ["O", "1a", 0.9023, 0.4318, 0.407], ["O", "1a", 0.9314, 0.8271, 0.7695]], "relaxed_in": "r²SCAN", "starting_structure": "a calculated one from the Materials Project"}, "ground_state": {"method": "r²SCAN", "program": "our DFT code", "energy_above_hull_meV_per_atom": 0, "magnetic_order": "none"}, "notes_on_the_results": {"notes": ["Charges from +1 to −1 were calculated, in a supercell of 108 atoms whose images lie 11.7 Å apart. There, at one mean-value k-point, away from Γ, VASP relaxed eleven defect structures with PBEsol, and then, with r²SCAN, the best at each charge that the defect held. A relaxation stops, often at its first step in the second functional, once it is predicted to gain under 4 meV more in the first or 8 meV in the second, and that gain is counted. One that runs out of steps may have up to 50 meV left. The size correction (after Kumagai and Oba) uses a static permittivity of 10.8 to 16.0 by axis. Of three sites it is on the one that is lowest at a charge of +1, by 0.12 and 0.13 eV in PBEsol. Its other charges were started only there, and on another site its levels may differ. Of the six sites that Pb has, only three were calculated.", "VASP then ran HSE06 on three of the defect's structures and on the perfect cell, with the atoms held. Those are the states that were stable in r²SCAN or might become so, and the hybrid hasn't tested any other charge. The valence-band top is the perfect cell's highest level, moved by r²SCAN's step from its k-point to the true top, and the gap of 3.8 eV is HSE06's by our DFT code. These values leave out spin–orbit coupling, which narrows the ground state's gap by 0.14 eV.", "As the Fermi level rises through the gap, the defect's charge goes from +1 to −1. (+1/−1) lies 2.93 eV above the valence-band top and 0.83 eV below the conduction-band bottom. It takes more than one electron at once, but there the charge 0 lies 0.03 eV higher, so near that a negative U isn't shown.", "Counting from the valence-band top, the study from r²SCAN's energies, in the same gap, has (+1/0) at 2.91 eV; (0/−1) at 2.93 eV.", "At a charge of +1, it has 3 O at 2.09 to 2.25 Å, where Pb had 3 O at 2.24 to 2.37 Å. At a charge of −1, it has 3 O at 2.22 to 2.54 Å, where Pb had 4 O at 2.24 to 2.74 Å (of which 1 O is now 3.07 Å away), and lies 0.6 Å off the site."], "on_the_method": {"known_error": "Twenty donors' levels were 0.13 eV from measured ones on average, but the eight deeper than 0.1 eV were 0.3 off and the worst 1.2."}}, "run_times": {"this_property": ["Our DFT code, r²SCAN single point (27 atoms, 36 k-points): 12 s on 16 vCPUs (AMD EPYC).", "Our DFT code, HSE06 single point with band energies (27 atoms, 18 k-points, bands at 4 k-points): 3.3 min on 16 vCPUs (AMD EPYC).", "Our DFT code, r²SCAN single point with band energies (27 atoms, 60 k-points, bands at 4 k-points): 17 s on 16 vCPUs (AMD EPYC).", "Our DFT code, r²SCAN DFPT Γ-point phonons, permittivity and Born charges with their ground state (27 atoms, 36 k-points, further k-points of its own for the field's response): 1.8 min on 16 vCPUs (AMD EPYC).", "pydefect, finite-size charge corrections, 12 runs: 2 to 3 s each on 4 vCPUs, summing to 30 s.", "Its runs, timed or not, include those on the perfect crystal, and the semilocal search for the defect's structures."]}}